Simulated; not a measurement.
{"formula": "Ba3Ce2ThAs6", "space_group": "C2/m", "property": "relaxed structure and formation energy", "method": {"name": "r²SCAN+rVV10", "program": "our DFT code", "known_error": "On compounds with a large volume per atom in our tests, it missed measured formation enthalpies by 0.06 eV per atom and volumes by 1.7% on average. Its competing phases and elements may have used any of our builds. Put on one zero, their energies agreed within 0.13 meV per atom in nine of ten, but about one magnetic run in fifty ended in another state."}, "notes": ["A learned potential took the relaxation's first steps, and DFT finished it. No distortion of lower symmetry was looked for, except any that an order of spins or orbitals brings, so the crystal may be unstable against one.", "The values with spin–orbit coupling rest on a further run, with no atom moved. All the others leave it out. In our tests on ThN and ThTe, the coupling raised the formation energy by 0.01 eV per atom in our DFT code, but by 0.06 and 0.03 in VASP.", "The hull is built from a list of measured and predicted phases of these elements, in the same method. Most of those were relaxed by a learned potential and then loosely by DFT, which in a few left the potential's cell as it was.", "In our tests the cohesive energies of Th to Cm missed by up to 1 eV per atom.", "A label such as Ba1 counts that element's sites, in the structure's order.", "The formation energy is relative to bcc Ba, fcc Ce, fcc Th and grey As.", "Our list of phases has no other structure of this formula, so none was compared.", "r²SCAN leaves the 4f electron of trivalent Ce at the Fermi level, which can make an insulator a metal. A partly filled 4f shell has several states in r²SCAN, and a calculation can end in one that is up to 0.1 eV per atom above the lowest.", "Thorium has no stable isotope, so this crystal is radioactive."], "caution": "Some of these results are doubtful; see the notes after them.", "structure": {"cell": {"a": 7.597, "b": 13.159, "c": 7.869, "beta": 108.78}, "sites": [["Ba", "2a", 0, 0, 0], ["Ba", "4g", 0, 0.3338, 0], ["Ce", "4h", 0, 0.1667, 0.5], ["Th", "2d", 0, 0.5, 0.5], ["As", "4i", 0.2327, 0, 0.7088], ["As", "8j", 0.2382, 0.3316, 0.7092]], "relaxed_in": "r²SCAN+rVV10", "before_relaxation": {"source": "a calculated one from the Alexandria database", "space_group": "C2/m", "cell": {"a": 7.66, "b": 13.266, "c": 7.914, "beta": 108.82}, "sites": [["Ba", "2a", 0, 0, 0], ["Ba", "4g", 0, 0.3338, 0], ["Ce", "4h", 0, 0.1667, 0.5], ["Th", "2d", 0, 0.5, 0.5], ["As", "4i", 0.2328, 0, 0.7073], ["As", "8j", 0.2374, 0.3319, 0.7076]]}}, "values": {"formation_energy_eV_per_atom": -1.518, "energy_above_hull_meV_per_atom": 18, "cohesive_energy_eV_per_atom": 4.86, "band_gap_eV": 0.7, "gap_is_direct": false, "least_direct_gap_eV": 0.73, "density_g_per_cm3": 6.13, "volume_Å3_per_atom": 31.03, "magnetic_order": "none", "formation_energy_with_spin_orbit_eV_per_atom": -1.524, "band_gap_with_spin_orbit_eV": 0.61, "least_direct_gap_with_spin_orbit_eV": 0.63, "dimensions_of_bonding": 3, "is_polar": false, "nearest_neighbours_Å": {"Ce–As": 2.96, "Th–As": 3.0, "Ba–As": 3.31}, "neighbours": {"Ba1": "6 As (2 at 3.31 and 4 at 3.34 Å) [BaAs₆ octahedron, angles 82 to 98°]", "Ba2": "6 As (2 at 3.32 and 4 at 3.34 Å) [BaAs₆ octahedron, angles 82 to 98°]", "Ce": "6 As at 2.96 Å [CeAs₆ octahedron, angles 84 to 95°]", "Th": "6 As at 3.00 Å [ThAs₆ octahedron, angles 85 to 95°]", "As1": "2 Ce at 2.96 Å, 1 Th at 3.00 Å and 3 Ba (1 at 3.31 and 2 at 3.34 Å)", "As2": "2 Ce at 2.96 Å, 1 Th at 3.00 Å and 3 Ba (1 at 3.32 and 2 at 3.34 Å)"}, "lowest_mixture_of_other_formulas": [{"formula": "CeAs", "space_group": "Fm-3m", "share_of_atoms": 0.333, "formation_energy_eV_per_atom": -1.717, "structure_is_from": "the Materials Project"}, {"formula": "BaThAs2", "space_group": "R-3m", "share_of_atoms": 0.333, "formation_energy_eV_per_atom": -1.588, "structure_is_from": "OQMD"}, {"formula": "Ba5As4", "space_group": "Cmce", "share_of_atoms": 0.188, "formation_energy_eV_per_atom": -1.375, "structure_is_by_analogy": true}, {"formula": "Ba3As4", "space_group": "Fdd2", "share_of_atoms": 0.146, "formation_energy_eV_per_atom": -1.213, "structure_is_by_analogy": true}], "energy_above_that_mixture_meV_per_atom": 18}, "notes_on_the_results": {"notes": ["With a gap as narrow as this crystal's, r²SCAN+rVV10 can put the wrong valley lowest, as it does in Ge.", "Through its 6 As, each Ba shares edges with 6 Ba, 4 Ce and 2 Th, and corners with 4 Ce and 2 Th. Through its 6 As, Ce shares edges with 6 Ba, 3 Ce and 3 Th, and corners with 6 Ba. Through its 6 As, Th shares edges with 6 Ba and 6 Ce, and corners with 6 Ba.", "No moments survive from a start with parallel spins.", "The band gap is indirect, from Γ to a point near k = (0.72, 0, −0.33). The least direct gap lies at Γ. Here k is in the reciprocal axes of the conventional cell.", "At its size, the gap in r²SCAN+rVV10 is typically 20 to 40% too narrow, by our tests, and can be under half the real one.", "Its Ce comes out tetravalent, with no moment, which is doubtful in a compound without N, O, F or Cl: in our tests Ce was trivalent in all 30 such compounds that had a gap and a measured structure, though most of their formulas ask for that. So the real crystal, if it exists, may have moments on Ce, and then a narrower gap or none, whatever the method's usual error."]}, "run_times": {"relaxation_and_ground_state": ["The learned potential PET-MAD, first guess at the structure, which DFT may not use (12 atoms): 19 s on 4 vCPUs (Intel Xeon).", "Our DFT code, r²SCAN+rVV10 single point, 2 runs (12 atoms): 19 s (36 k-points) and 26 s (3×3×3 k-mesh, spin-polarised) on 4 vCPUs (Intel Xeon).", "Our DFT code, r²SCAN+rVV10 single point, 2 runs (12 atoms): 10 s (128 k-points) and 10 s (108 k-points) on 16 vCPUs (Intel Xeon).", "Our DFT code, r²SCAN+rVV10 relaxation (12 atoms, 60 k-points, 5 steps): 16 s on 16 vCPUs (Intel Xeon).", "Our DFT code, r²SCAN+rVV10 single point with band energies, 2 runs (12 atoms, 4×4×4 k-mesh): 10 s (bands at 33 k-points) and 19 s (bands at 95 k-points) on 16 vCPUs (Intel Xeon).", "Our DFT code, r²SCAN+rVV10+SOC single point with band energies (12 atoms, 36 k-points, bands at 10 k-points): 25 s on 16 vCPUs (Intel Xeon).", "Together these used 28 vCPU-minutes."]}}